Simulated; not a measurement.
{"property": "XPS core-level shifts at a defect", "host": "silicon", "formula": "Si", "space_group": "Fd-3m", "defect": "Au on a site of Si next to an interstitial O", "symbol": "Au_Si–O_i(+1)", "charge": 1, "series": ["Core-level shifts of O in silicon", "Core-level shifts of the host's atoms around a guest on a site of Si next to an interstitial O in silicon"], "method": "Every value is calculated by DFT, and not measured, in the plane-wave PAW program VASP 6.6.1. The cell has 216 sites, on a lattice from r²SCAN in our DFT code, with one mean-value k-point, a cutoff of 410 eV and the PAW files Au, O and Si_GW. The start is the lowest state of this charge in an earlier search of many sites, shapes and spins, in r²SCAN and HSE06. Its relaxation is in the meta-GGA r²SCAN, as a closed shell. That state's bonds, charges and core levels are used to choose at most three atoms, within 5.5 Å of the defect. On that structure, r²SCAN, the screened hybrid HSE06 and the GGA PBEsol give each one's binding energy as the difference of two total energies (ΔSCF), without and with a whole core hole. Its electron leaves the cell, the valence electrons relax, and the atoms and the other core electrons are held. The hole has no spin, and there is no spin–orbit coupling. Such an energy holds a constant of the PAW file, so only its shift is given, from a reference in the same supercell. Our own code aligns each cell with the perfect one by its far atoms' core levels, and takes out the potential of a charged defect's images, as Kumagai and Oba's point charges (Phys. Rev. B 89, 195205) in the crystal's calculated static permittivity. The warm-ups start from neutral atoms' density, which in a charged cell draws a harmless warning from VASP's mixer (BRMIX).", "definitions": "A positive shift is to a higher binding energy. It's that between two peaks of one sample, with one Fermi level, in the limit of few defects. A defect that moves the Fermi level also moves all the peaks together, which isn't counted. A charged defect's own potential is counted, with no screening by free carriers or by a nearby defect of the other sign. The initial-state part is from the Kohn–Sham core level in the ground state, and the screening part is the rest, which is negative where the electrons screen the hole better than at the reference. The final state is the one that an SCF with a closed shell reached, and there are no satellites, widths or intensities. Few atoms lie beside a dilute defect, so a shift doesn't show that its peak could be seen. A small v is a vacancy.", "lab_check": "This method missed its lab check, whose mark was a mean miss of 25%. On 36 shifts of a host's atom with one or two known bonds changed, r²SCAN's mean miss was 0.63 eV, or 56% of the measured shifts' mean size (59% in HSE06 and 52% in PBEsol). Of the 34 that were measured at 0.3 eV or more, it gave 33 the right sign and 1 almost no shift, but it gave the smaller shift of Si–H in silicon the wrong sign. All are lines of O, C, Si, Ge or As, so no metal's line was checked, and none was measured at a lone defect in a bulk crystal. They are of the same bond at a surface, at an interface or in a film, where its strain, screening and charge differ. Our shift was too large in 13 of the 14 where our defect was charged (mostly O–H), and too small in 15 of the 22 where it was neutral. On 6 shifts between two forms of a guest, mostly in heavily doped or implanted samples, r²SCAN's mean miss was 2.55 eV (89%), with every sign right. Most of that miss is from two shifts in SiO₂ between forms of opposite charge, which it made about 2.5 times too large.", "known_error": "In our tests in r²SCAN, a cell about twice as large moved 35 shifts at 16 charged defects by a mean 0.02 eV (1.5% of their mean size) and at most 0.08, and 12 shifts at 6 neutral ones by a mean 0.04 eV (6%) and at most 0.15, at a deep defect in silicon. A cutoff of 600 eV with harder PAW files for the light elements moved 20 shifts by a mean 0.01 eV (0.7%). Like atoms' core levels in the perfect cells differ by up to 0.04 eV, and mostly by under 0.01, so a shift of under 0.1 eV means little. Searching 61 defects again, with three times the random moves, found a lower state at 7 of their 183 stable charges (4%).", "notes": ["Of the reference Au_Si(-1): In the search for starts, another spin was too close to this closed shell to tell which is lower.", "With one k-point, atoms that should be alike beside a deep defect in silicon can differ in their places and shifts, and the most shifted of them is the one given. ", "Au's PAW file holds its 5s and 5p shells frozen. It wasn't tested, but in our tests on gas molecules such files made W's and Pt's 4f shifts 31 and 4% larger than all-electron ΔSCF's in PySCF.", "In our tests on a few gas molecules, the frozen core of this PAW file for Si made Si 2p shifts about 10% larger than all-electron ΔSCF's in PySCF with bonds to F or Cl, and about 20% with bonds to O."], "lines": [{"line": "Au 4f", "atom": "Au1", "which": "the defect's own Au", "neighbours_in_r²SCAN": "4 Si at 2.38 to 2.44 Å and 1 O at 2.83 Å", "against": "the line of Au_Si(-1) in the same crystal", "no_value": {"r²SCAN": "With the core hole, the far atoms feel about half of the usual charge or less, by a rough test of ours. So unless a filled defect level is only polarised, the valence band may have given the defect much of an electron, leaving a hole spread over the cell, whose energy this cell can't give."}}, {"line": "O 1s", "atom": "O2", "which": "the defect's own O", "neighbours_in_r²SCAN": "2 Si at 1.63 to 1.64 Å", "against": "the line of O_i(0) in the same crystal", "shift_eV": {"r²SCAN": 0.4, "HSE06": 0.46, "PBEsol": 0.36}, "agreement_between_methods": "The three methods agree on the sign. They span 0.10 eV, or 25% of their mean size.", "parts_in_r²SCAN_eV": {"initial_state": 0.63, "screening": -0.23}, "alignment_and_images_included_in_r²SCAN_eV": 0.2, "reference_sites_in_r²SCAN": [{"neighbours": "2 Si at 1.61 Å"}]}, {"line": "Si 2p", "atom": "Si3", "which": "the Si whose bonds the defect changes most, or one of several such, which is on or near a site of its own, 1.6 Å from the nearest part of the defect", "neighbours_in_r²SCAN": "1 O at 1.63 Å, 2 Si at 2.33 Å and 1 Au at 2.42 Å", "against": "the line of Si in the perfect crystal", "note": "With the hole the far atoms feel only part of the charge that they do of a hole in the perfect crystal (74% in r²SCAN and 69% in PBEsol). So some charge may have fallen towards that hole, or another final state may lie close by, and this shift is less sure.", "shift_eV": {"r²SCAN": 1.0, "HSE06": 1.07, "PBEsol": 0.86}, "agreement_between_methods": "The three methods agree on the sign. They span 0.21 eV, or 22% of their mean size.", "parts_in_r²SCAN_eV": {"initial_state": 1.02, "screening": -0.02}, "alignment_and_images_included_in_r²SCAN_eV": 0.22, "reference_sites_in_r²SCAN": [{"neighbours": "4 Si at 2.36 Å"}]}], "structure_in_r²SCAN": {"shape": "One Au lies on a 4-fold site of Si, with 4 Si at 2.38 to 2.44 Å and 1 O at 2.83 Å. One O lies between the sites, with 2 Si at 1.63 to 1.64 Å. Those two atoms are 2.83 Å apart. Of the host's other atoms, these have drawn apart: Si–Si from 2.36 to 3.21 Å.", "largest_force_eV_per_Å": 0.03, "triplet_above_the_closed_shell_at_this_structure_and_k_point_eV": 0.4, "nearest_and_most_shifted_atoms": {"columns": "atom, x, y and z (Å from the defect's middle), and initial-state shift (eV; Au 4f, O 1s and Si 2p) from its own site in the perfect crystal, or for one of the defect's own atoms from its reference", "rows": ["Au1 -0.259 -0.985 0.986 +1.07", "O2 0.259 0.985 -0.985 +0.63", "Si3 1.468 0.220 -0.215 +1.02", "Si4 -0.499 2.013 -2.010 +0.65", "Si5 1.325 -2.235 2.240 +0.51", "Si6 -1.790 -2.163 -0.507 +0.47", "Si7 -1.788 0.511 2.167 +0.48", "Si8 -1.739 0.546 -3.326 +0.04", "Si9 -1.738 3.330 -0.542 +0.04", "Si10 2.590 -0.971 -1.869 +0.14", "Si11 2.589 1.874 0.975 +0.14", "Si12 1.055 3.262 -3.259 +0.11", "Si13 -0.247 -3.512 3.516 +0.35", "Si14 -0.287 -3.501 -1.799 +0.38", "Si15 -0.286 1.803 3.505 +0.38", "Si16 -3.055 -3.574 0.854 +0.20"]}, "references": {"Au_Si(-1)": "One Au lies on a 4-fold site of Si, with 4 Si at 2.38 to 2.39 Å.", "O_i(0)": "One O lies between the sites, with 2 Si at 1.61 Å. Of the host's other atoms, these have drawn apart: Si–Si from 2.36 to 3.21 Å."}, "primitive_cell_Å": ["0.0000 2.7221 -2.7221", "-2.7221 -2.7221 0.0000", "0.0000 2.7221 2.7221"], "supercell_matrix": [[-3, -6, -3], [-3, 0, 3], [-3, 0, -3]], "nearest_image_Å": 16.3}, "run_times": ["r²SCAN relaxation in VASP, with core levels and a triplet's single point, 2 runs (216 to 217 atoms): 2,057 to 2,239 s each on 16 vCPUs (AMD EPYC).", "r²SCAN relaxation of the perfect cell in VASP, with core levels and Bader charges (216 atoms): 645 s on 16 vCPUs (AMD EPYC).", "r²SCAN relaxation in VASP, with core levels, a triplet's single point and Bader charges (217 atoms): 2,161 s on 16 vCPUs (AMD EPYC).", "r²SCAN single point in VASP, and its Bader charges in critic2 (216 atoms): 600 s on 16 vCPUs (AMD EPYC).", "r²SCAN single points without a core hole and with each, in VASP, from a semilocal warm-up, 4 runs (216 to 217 atoms): 715 to 1,742 s each on 16 vCPUs (AMD EPYC, Intel Xeon).", "HSE06 single point without a core hole, in VASP, from a semilocal warm-up, 3 runs (216 to 217 atoms): 1,255 to 1,784 s each on 16 vCPUs (AMD EPYC).", "HSE06 single point with a core hole, in VASP, from a semilocal warm-up, 4 runs (216 to 217 atoms): 1,311 to 2,744 s each on 16 vCPUs (AMD EPYC).", "PBEsol single points without a core hole and with each, in VASP, from a semilocal warm-up, 3 runs (216 to 217 atoms): 415 to 921 s each on 16 vCPUs (AMD EPYC).", "PBEsol single point without a core hole, in VASP, from a semilocal warm-up (216 atoms): 205 s on 16 vCPUs (AMD EPYC)."]}